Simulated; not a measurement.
{"material": "β-Al₀.₅In₀.₅GaO₃/β-Al₀.₂₅In₀.₅Ga₁.₂₅O₃ on β-In₀.₂₅Ga₁.₇₅O₃(010)", "family": "junctions of β-Ga₂O₃'s alloys", "design": {"substrate": "beta-In0.25Ga1.75O3", "face": "010", "first": "beta-Al0.5In0.5GaO3", "second": "beta-Al0.25In0.5Ga1.25O3"}, "junction": "β-Al₀.₅In₀.₅GaO₃/β-Al₀.₂₅In₀.₅Ga₁.₂₅O₃ on β-In₀.₂₅Ga₁.₇₅O₃(010)", "structure": "β-gallia", "substrate": "β-In₀.₂₅Ga₁.₇₅O₃", "face": "(010)", "method": {"program": "dft", "version": "0.2.0 for most permittivities and relaxations of superlattices", "settings": "PAW at 520 eV. Each layer is relaxed in r²SCAN as a strained bulk crystal. Its band edges are those of a dielectric-dependent hybrid, which is PBE0 with its share of exact exchange set once to the inverse of the layer's electronic permittivity in r²SCAN. r²SCAN adds the shifts from a finer k-mesh and from spin–orbit coupling. The potentials at the atoms of an r²SCAN superlattice line up the two layers, whose middles are held while the interfaces relax, and the barriers are the mean of its two interfaces'."}, "check_against_measurements": {"summary": "The barrier for electrons was compared with 10 measured junctions of β-(Al,Ga)₂O₃ on β-Ga₂O₃ (Bhuiyan et al., 2020, 2021 and 2023; Wakabayashi et al., 2018), each a valence offset from photoemission plus measured gaps, with up to 52% Al, which was rounded to eighths. Its mean error was 0.07 eV in a value and 0.12 eV in a change between two junctions, but nine of the ten come from one laboratory and are uncertain by 0.15 to 0.2 eV, and four are on (100), which isn't offered here since its calculated value depends by up to 0.2 eV on where the alloy's cell is cut. The barrier for holes, on which the type of alignment rests, failed its check, and the face's effect, alloys with In or more Al, other substrates and the gaps are unchecked.", "properties": {"barrier for electrons": {"bar": "met", "least_change_taken_as_resolved": "0.2 eV"}}, "failed": {"barrier for holes": "an error in a change of 0.133 eV, against a bar of 0.06 and 0.125 for predicting no change"}}, "warnings": "An alloy is one small ordered cell, the interfaces are undoped, and the atoms don't vibrate. Whether a layer could be grown, or would relax its strain, separate or take another structure, is untested.", "definitions": "The barrier for electrons is the second layer's conduction edge less the first's, and that for holes is the first's valence edge less the second's. Of the four methods, the last is the result, and the only one that the check against measurements speaks of. The substrate only sets the lattice in the plane. Strain is positive under tension, against a lattice that in an alloy is interpolated linearly between calculated ones.", "barriers_from_the_first_layer_into_the_second_eV": {"r²SCAN": {"electrons": -0.16, "holes": 0.099}, "HSE06": {"electrons": -0.143, "holes": 0.098}, "dielectric-dependent hybrid": {"electrons": -0.171, "holes": 0.046}, "that hybrid with spin–orbit coupling": {"electrons": -0.171, "holes": 0.046}}, "calculated_alignment": "between straddling and staggered, as one barrier is under 0.1 eV", "layers": [{"material": "β-Al₀.₅In₀.₅GaO₃", "is_an_ordered_model_of_an_alloy": true, "strains_along_the_cell_vectors_in_the_plane_percent": [-0.1, -0.56], "principal_strains_in_the_plane_percent": [-0.86, 0.03], "strain_along_the_growth_percent": 0.26, "mean_bonds_A": {"In–O": 2.138, "Al–O": 1.97, "Ga–O in tetrahedra": 1.847}, "electronic_permittivity_r2scan": 3.62, "share_of_exact_exchange": 0.276, "orbitals_of_the_edges_r2scan": {"valence": {"O 2p": 0.985, "Ga 3d": 0.009}, "conduction": {"O 2s": 0.28, "O 2p": 0.087, "In 5s": 0.226, "In 5p": 0.011, "Al 3s": 0.075, "Ga 4s": 0.312, "Ga 4p": 0.007}}, "gap_eV": {"r²SCAN": 2.643, "HSE06": 3.715, "dielectric-dependent hybrid": 4.69, "that hybrid with spin–orbit coupling": 4.692}, "structure_before_relaxing_A": {"symbols": ["O", "O", "O", "O", "O", "O", "O", "O", "O", "O", "O", "O", "In", "In", "Al", "Al", "Ga", "Ga", "Ga", "Ga"], "cell": [[5.861, 0.0, 0.0], [-2.865968, 12.101253, 0.0], [0.0, 0.0, 3.107796]], "positions": [[0.171825, 1.996707, 0.0], [2.803931, 2.093517, 0.0], [0.084757, 6.002222, 0.0], [2.910275, 6.099032, 0.0], [0.191102, 10.007736, 0.0], [2.823207, 10.104546, 0.0], [4.343259, 0.048405, 1.553898], [1.624086, 3.95711, 1.553898], [4.256191, 4.05392, 1.553898], [-1.261159, 8.047333, 1.553898], [1.370947, 8.144143, 1.553898], [-1.348227, 12.052848, 1.553898], [3.046217, 4.114426, 0.0], [-0.051185, 7.986827, 0.0], [1.381799, 1.9362, 1.553898], [1.613233, 10.165053, 1.553898], [4.401558, 1.089113, 0.0], [-1.406526, 11.01214, 0.0], [0.026458, 4.961514, 1.553898], [2.968574, 7.139739, 1.553898]]}, "structure_after_relaxing_A": {"symbols": ["O", "O", "O", "O", "O", "O", "O", "O", "O", "O", "O", "O", "In", "In", "Al", "Al", "Ga", "Ga", "Ga", "Ga"], "cell": [[5.861, 0.0, 0.0], [-2.865968, 12.101253, 0.0], [0.0, 0.0, 3.10805]], "positions": [[0.199272, 1.83267, 0.0], [2.7223, 1.908938, 0.0], [0.111242, 5.876134, -0.0], [2.88379, 6.225119, 0.0], [0.272732, 10.192315, 0.0], [2.79576, 10.268583, -0.0], [4.368023, 0.038404, 1.554025], [1.490281, 3.74487, 1.554025], [4.345407, 3.953497, 1.554025], [-1.350374, 8.147756, 1.554025], [1.504751, 8.356383, 1.554025], [-1.37299, 12.062849, 1.554025], [2.974553, 4.068775, 0.0], [0.02048, 8.032478, 0.0], [1.328155, 1.788155, 1.554025], [1.666877, 10.313098, 1.554025], [4.38853, 1.032509, -0.0], [-1.393498, 11.068744, 0.0], [0.027765, 4.873456, 1.554025], [2.967267, 7.227797, 1.554025]]}}, {"material": "β-Al₀.₂₅In₀.₅Ga₁.₂₅O₃", "is_an_ordered_model_of_an_alloy": true, "strains_along_the_cell_vectors_in_the_plane_percent": [-0.49, -1.0], "principal_strains_in_the_plane_percent": [-1.32, -0.36], "strain_along_the_growth_percent": 0.63, "mean_bonds_A": {"In–O": 2.139, "Al–O": 1.971, "Ga–O": 2.02, "Ga–O in tetrahedra": 1.845}, "electronic_permittivity_r2scan": 3.73, "share_of_exact_exchange": 0.268, "orbitals_of_the_edges_r2scan": {"valence": {"O 2p": 0.985, "Ga 3d": 0.01}, "conduction": {"O 2s": 0.29, "O 2p": 0.056, "In 5s": 0.207, "In 5p": 0.007, "Al 3s": 0.041, "Ga 4s": 0.389, "Ga 4p": 0.01}}, "gap_eV": {"r²SCAN": 2.582, "HSE06": 3.671, "dielectric-dependent hybrid": 4.564, "that hybrid with spin–orbit coupling": 4.566}, "structure_before_relaxing_A": {"symbols": ["O", "O", "O", "O", "O", "O", "O", "O", "O", "O", "O", "O", "In", "In", "Al", "Ga", "Ga", "Ga", "Ga", "Ga"], "cell": [[5.861, 0.0, 0.0], [-2.865968, 12.101253, 0.0], [0.0, 0.0, 3.132813]], "positions": [[0.171825, 1.996707, 0.0], [2.803931, 2.093517, 0.0], [0.084757, 6.002222, 0.0], [2.910275, 6.099032, 0.0], [0.191102, 10.007736, 0.0], [2.823207, 10.104546, 0.0], [4.343259, 0.048405, 1.566407], [1.624086, 3.95711, 1.566407], [4.256191, 4.05392, 1.566407], [-1.261159, 8.047333, 1.566407], [1.370947, 8.144143, 1.566407], [-1.348227, 12.052848, 1.566407], [3.046217, 4.114426, 0.0], [-0.051185, 7.986827, 0.0], [1.381799, 1.9362, 1.566407], [1.613233, 10.165053, 1.566407], [4.401558, 1.089113, 0.0], [-1.406526, 11.01214, 0.0], [0.026458, 4.961514, 1.566407], [2.968574, 7.139739, 1.566407]]}, "structure_after_relaxing_A": {"symbols": ["O", "O", "O", "O", "O", "O", "O", "O", "O", "O", "O", "O", "In", "In", "Al", "Ga", "Ga", "Ga", "Ga", "Ga"], "cell": [[5.861, 0.0, 0.0], [-2.865968, 12.101253, 0.0], [0.0, 0.0, 3.136558]], "positions": [[0.213488, 1.856035, 0.0], [2.71875, 1.922319, 0.0], [0.099448, 5.851759, 0.0], [2.887015, 6.209928, 0.0], [0.245477, 10.180138, 0.0], [2.852237, 10.244975, 0.0], [4.369321, 0.108425, 1.568279], [1.496923, 3.752186, 1.568279], [4.340158, 3.938664, 1.568279], [-1.358509, 8.113482, 1.568279], [1.474051, 8.282953, 1.568279], [-1.37334, 12.085005, 1.568279], [2.976441, 4.073005, 0.0], [-0.002582, 8.013877, 0.0], [1.332129, 1.812281, 1.568279], [1.676456, 10.312275, 1.568279], [4.396393, 1.08249, 0.0], [-1.375539, 11.110471, 0.0], [0.021754, 4.866688, 1.568279], [2.960252, 7.195574, 1.568279]]}}], "superlattice": {"thicknesses_A": {"β-Al₀.₂₅In₀.₅Ga₁.₂₅O₃": 11.0, "β-Al₀.₅In₀.₅GaO₃": 10.9}, "atoms_held": [2, 5, 9, 12, 16, 19, 22, 25, 29, 32, 36, 39, 44, 47, 50, 53, 58, 61, 64, 67, 71, 74, 78, 81, 85, 88, 93, 96, 100, 103, 107, 110, 113, 116, 121, 124, 127, 130, 135, 138], "structure_before_relaxing_A": {"symbols": ["O", "O", "O", "O", "O", "O", "O", "O", "O", "O", "O", "O", "O", "O", "O", "O", "O", "O", "O", "O", "O", "O", "O", "O", "O", "O", "O", "O", "O", "O", "O", "O", "O", "O", "O", "O", "O", "O", "O", "O", "O", "O", "In", "In", "In", "In", "In", "In", "In", "Al", "Al", "Al", "Ga", "Ga", "Ga", "Ga", "Ga", "Ga", "Ga", "Ga", "Ga", "Ga", "Ga", "Ga", "Ga", "Ga", "Ga", "Ga", "Ga", "Ga", "O", "O", "O", "O", "O", "O", "O", "O", "O", "O", "O", "O", "O", "O", "O", "O", "O", "O", "O", "O", "O", "O", "O", "O", "O", "O", "O", "O", "O", "O", "O", "O", "O", "O", "O", "O", "O", "O", "O", "O", "O", "O", "In", "In", "In", "In", "In", "In", "In", "Al", "Al", "Al", "Al", "Al", "Al", "Al", "Ga", "Ga", "Ga", "Ga", "Ga", "Ga", "Ga", "Ga", "Ga", "Ga", "Ga", "Ga", "Ga", "Ga"], "cell": [[5.861, 0.0, 0.0], [-2.865968, 12.101253, 0.0], [0.0, 0.0, 21.856128]], "positions": [[0.213488, 1.856035, 0.0], [0.213488, 1.856035, 3.136558], [0.213488, 1.856035, 6.273116], [0.213488, 1.856035, 9.409674], [2.71875, 1.922319, 3.136558], [2.71875, 1.922319, 6.273116], [2.71875, 1.922319, 9.409674], [0.099448, 5.851759, 0.0], [0.099448, 5.851759, 3.136558], [0.099448, 5.851759, 6.273116], [0.099448, 5.851759, 9.409674], [2.887015, 6.209928, 3.136558], [2.887015, 6.209928, 6.273116], [2.887015, 6.209928, 9.409674], [0.245477, 10.180138, 0.0], [0.245477, 10.180138, 3.136558], [0.245477, 10.180138, 6.273116], [0.245477, 10.180138, 9.409674], [2.852237, 10.244975, 3.136558], [2.852237, 10.244975, 6.273116], [2.852237, 10.244975, 9.409674], [4.369321, 0.108425, 1.568279], [4.369321, 0.108425, 4.704837], [4.369321, 0.108425, 7.841395], [1.496923, 3.752186, 1.568279], [1.496923, 3.752186, 4.704837], [1.496923, 3.752186, 7.841395], [1.496923, 3.752186, 10.977953], [4.340158, 3.938664, 1.568279], [4.340158, 3.938664, 4.704837], [4.340158, 3.938664, 7.841395], [-1.358509, 8.113482, 1.568279], [-1.358509, 8.113482, 4.704837], [-1.358509, 8.113482, 7.841395], [-1.358509, 8.113482, 10.977953], [1.474051, 8.282953, 1.568279], [1.474051, 8.282953, 4.704837], [1.474051, 8.282953, 7.841395], [-1.37334, 12.085005, 1.568279], [-1.37334, 12.085005, 4.704837], [-1.37334, 12.085005, 7.841395], [-1.37334, 12.085005, 10.977953], [2.976441, 4.073005, 0.0], [2.976441, 4.073005, 3.136558], [2.976441, 4.073005, 6.273116], [2.976441, 4.073005, 9.409674], [-0.002582, 8.013877, 3.136558], [-0.002582, 8.013877, 6.273116], [-0.002582, 8.013877, 9.409674], [1.332129, 1.812281, 1.568279], [1.332129, 1.812281, 4.704837], [1.332129, 1.812281, 7.841395], [1.676456, 10.312275, 1.568279], [1.676456, 10.312275, 4.704837], [1.676456, 10.312275, 7.841395], [1.676456, 10.312275, 10.977953], [4.396393, 1.08249, 0.0], [4.396393, 1.08249, 3.136558], [4.396393, 1.08249, 6.273116], [4.396393, 1.08249, 9.409674], [-1.375539, 11.110471, 3.136558], [-1.375539, 11.110471, 6.273116], [-1.375539, 11.110471, 9.409674], [0.021754, 4.866688, 1.568279], [0.021754, 4.866688, 4.704837], [0.021754, 4.866688, 7.841395], [2.960252, 7.195574, 1.568279], [2.960252, 7.195574, 4.704837], [2.960252, 7.195574, 7.841395], [2.960252, 7.195574, 10.977953], [0.199272, 1.83267, 12.531978], [0.199272, 1.83267, 15.640028], [0.199272, 1.83267, 18.748078], [2.7223, 1.908938, 12.531978], [2.7223, 1.908938, 15.640028], [2.7223, 1.908938, 18.748078], [2.7223, 1.908938, 0.0], [0.111242, 5.876134, 12.531978], [0.111242, 5.876134, 15.640028], [0.111242, 5.876134, 18.748078], [2.88379, 6.225119, 12.531978], [2.88379, 6.225119, 15.640028], [2.88379, 6.225119, 18.748078], [2.88379, 6.225119, 0.0], [0.272732, 10.192315, 12.531978], [0.272732, 10.192315, 15.640028], [0.272732, 10.192315, 18.748078], [2.79576, 10.268583, 12.531978], [2.79576, 10.268583, 15.640028], [2.79576, 10.268583, 18.748078], [2.79576, 10.268583, 0.0], [4.368023, 0.038404, 10.977953], [4.368023, 0.038404, 14.086003], [4.368023, 0.038404, 17.194053], [4.368023, 0.038404, 20.302103], [1.490281, 3.74487, 14.086003], [1.490281, 3.74487, 17.194053], [1.490281, 3.74487, 20.302103], [4.345407, 3.953497, 10.977953], [4.345407, 3.953497, 14.086003], [4.345407, 3.953497, 17.194053], [4.345407, 3.953497, 20.302103], [-1.350374, 8.147756, 14.086003], [-1.350374, 8.147756, 17.194053], [-1.350374, 8.147756, 20.302103], [1.504751, 8.356383, 10.977953], [1.504751, 8.356383, 14.086003], [1.504751, 8.356383, 17.194053], [1.504751, 8.356383, 20.302103], [-1.37299, 12.062849, 14.086003], [-1.37299, 12.062849, 17.194053], [-1.37299, 12.062849, 20.302103], [2.974553, 4.068775, 12.531978], [2.974553, 4.068775, 15.640028], [2.974553, 4.068775, 18.748078], [0.02048, 8.032478, 12.531978], [0.02048, 8.032478, 15.640028], [0.02048, 8.032478, 18.748078], [0.02048, 8.032478, 0.0], [1.328155, 1.788155, 10.977953], [1.328155, 1.788155, 14.086003], [1.328155, 1.788155, 17.194053], [1.328155, 1.788155, 20.302103], [1.666877, 10.313098, 14.086003], [1.666877, 10.313098, 17.194053], [1.666877, 10.313098, 20.302103], [4.38853, 1.032509, 12.531978], [4.38853, 1.032509, 15.640028], [4.38853, 1.032509, 18.748078], [-1.393498, 11.068744, 12.531978], [-1.393498, 11.068744, 15.640028], [-1.393498, 11.068744, 18.748078], [-1.393498, 11.068744, 0.0], [0.027765, 4.873456, 10.977953], [0.027765, 4.873456, 14.086003], [0.027765, 4.873456, 17.194053], [0.027765, 4.873456, 20.302103], [2.967267, 7.227797, 14.086003], [2.967267, 7.227797, 17.194053], [2.967267, 7.227797, 20.302103]]}, "structure_after_relaxing_A": {"symbols": ["O", "O", "O", "O", "O", "O", "O", "O", "O", "O", "O", "O", "O", "O", "O", "O", "O", "O", "O", "O", "O", "O", "O", "O", "O", "O", "O", "O", "O", "O", "O", "O", "O", "O", "O", "O", "O", "O", "O", "O", "O", "O", "In", "In", "In", "In", "In", "In", "In", "Al", "Al", "Al", "Ga", "Ga", "Ga", "Ga", "Ga", "Ga", "Ga", "Ga", "Ga", "Ga", "Ga", "Ga", "Ga", "Ga", "Ga", "Ga", "Ga", "Ga", "O", "O", "O", "O", "O", "O", "O", "O", "O", "O", "O", "O", "O", "O", "O", "O", "O", "O", "O", "O", "O", "O", "O", "O", "O", "O", "O", "O", "O", "O", "O", "O", "O", "O", "O", "O", "O", "O", "O", "O", "O", "O", "In", "In", "In", "In", "In", "In", "In", "Al", "Al", "Al", "Al", "Al", "Al", "Al", "Ga", "Ga", "Ga", "Ga", "Ga", "Ga", "Ga", "Ga", "Ga", "Ga", "Ga", "Ga", "Ga", "Ga"], "cell": [[5.861, 0.0, 0.0], [-2.865968, 12.101253, 0.0], [0.0, 0.0, 21.856128]], "positions": [[0.205712, 1.843722, 0.002831], [0.214652, 1.850196, 3.13486], [0.213488, 1.856035, 6.273116], [0.215485, 1.849532, 9.407699], [2.718657, 1.918145, 3.135348], [2.71875, 1.922319, 6.273116], [2.719072, 1.916902, 9.406682], [0.103347, 5.863077, 0.016308], [0.102611, 5.857709, 3.141467], [0.099448, 5.851759, 6.273116], [0.102777, 5.857924, 9.399787], [2.891222, 6.209229, 3.137462], [2.887015, 6.209928, 6.273116], [2.893049, 6.209434, 9.403707], [0.258846, 10.185599, -0.04748], [0.246317, 10.179717, 3.136418], [0.245477, 10.180138, 6.273116], [0.250166, 10.178015, 9.401806], [2.853161, 10.243587, 3.132502], [2.852237, 10.244975, 6.273116], [2.856902, 10.23963, 9.408343], [4.366636, 0.100347, 1.571253], [4.369321, 0.108425, 4.704837], [4.371666, 0.10764, 7.838345], [1.493499, 3.747616, 1.571719], [1.496923, 3.752186, 4.704837], [1.495761, 3.75051, 7.839412], [1.495705, 3.748214, 10.967889], [4.341403, 3.943969, 1.576538], [4.340158, 3.938664, 4.704837], [4.341829, 3.936189, 7.838087], [-1.358837, 8.130042, 1.568219], [-1.358509, 8.113482, 4.704837], [-1.359519, 8.116925, 7.837945], [-1.357947, 8.135501, 10.970543], [1.480599, 8.290535, 1.571549], [1.474051, 8.282953, 4.704837], [1.475717, 8.2817, 7.837328], [-1.377636, 12.068361, 1.560748], [-1.37334, 12.085005, 4.704837], [-1.372362, 12.083357, 7.839668], [-1.373166, 12.066349, 10.97766], [2.975227, 4.070671, 0.012722], [2.974439, 4.068628, 3.139167], [2.976441, 4.073005, 6.273116], [2.97545, 4.068859, 9.402445], [-0.002162, 8.020883, 3.137866], [-0.002582, 8.013877, 6.273116], [-0.000778, 8.019865, 9.402455], [1.32966, 1.799275, 1.564371], [1.332129, 1.812281, 4.704837], [1.332368, 1.808743, 7.839507], [1.691222, 10.312365, 1.551091], [1.676456, 10.312275, 4.704837], [1.678107, 10.312295, 7.843838], [1.694483, 10.309245, 10.989052], [4.39149, 1.057032, -0.006749], [4.396615, 1.078231, 3.135273], [4.396393, 1.08249, 6.273116], [4.397541, 1.079008, 9.406293], [-1.373782, 11.108333, 3.137227], [-1.375539, 11.110471, 6.273116], [-1.370946, 11.103386, 9.403958], [0.023664, 4.868475, 1.577871], [0.021754, 4.866688, 4.704837], [0.021664, 4.865923, 7.837441], [2.966242, 7.199194, 1.574136], [2.960252, 7.195574, 4.704837], [2.961702, 7.197508, 7.837942], [2.969545, 7.200595, 10.964756], [0.208082, 1.841549, 12.532586], [0.199272, 1.83267, 15.640028], [0.198771, 1.837169, 18.746532], [2.722635, 1.915094, 12.530676], [2.7223, 1.908938, 15.640028], [2.722733, 1.913638, 18.746491], [2.719579, 1.915036, 0.005172], [0.105206, 5.865428, 12.52204], [0.111242, 5.876134, 15.640028], [0.106708, 5.869671, 18.75343], [2.887182, 6.216842, 12.530164], [2.88379, 6.225119, 15.640028], [2.880005, 6.224635, 18.748538], [2.883728, 6.217254, 0.00606], [0.26357, 10.184492, 12.584269], [0.272732, 10.192315, 15.640028], [0.271616, 10.191589, 18.747087], [2.826656, 10.255935, 12.591563], [2.79576, 10.268583, 15.640028], [2.793852, 10.271144, 18.742833], [2.821946, 10.258185, -0.054719], [4.369467, 0.096635, 10.965821], [4.370031, 0.043508, 14.083994], [4.368023, 0.038404, 17.194053], [4.368272, 0.046972, 20.304607], [1.491987, 3.748505, 14.08529], [1.490281, 3.74487, 17.194053], [1.492431, 3.748398, 20.306004], [4.344211, 3.944031, 10.962917], [4.345146, 3.949604, 14.083278], [4.345407, 3.953497, 17.194053], [4.343164, 3.946152, 20.310442], [-1.349086, 8.133384, 14.087283], [-1.350374, 8.147756, 17.194053], [-1.349751, 8.12951, 20.303162], [1.483687, 8.2916, 10.966945], [1.501191, 8.347706, 14.086912], [1.504751, 8.356383, 17.194053], [1.499361, 8.348459, 20.303166], [-1.366917, 12.075781, 14.094772], [-1.37299, 12.062849, 17.194053], [-1.370653, 12.07689, 20.295435], [2.977556, 4.069488, 12.525168], [2.974553, 4.068775, 15.640028], [2.976209, 4.071696, 18.750947], [0.011961, 8.022701, 12.528258], [0.02048, 8.032478, 15.640028], [0.019608, 8.025285, 18.749337], [0.009807, 8.022648, 0.008928], [1.332936, 1.79719, 10.974723], [1.330995, 1.796841, 14.092213], [1.328155, 1.788155, 17.194053], [1.329033, 1.798733, 20.299187], [1.657279, 10.311993, 14.104388], [1.666877, 10.313098, 17.194053], [1.654377, 10.314337, 20.282664], [4.394169, 1.054827, 12.541608], [4.38853, 1.032509, 15.640028], [4.388307, 1.036909, 18.746631], [-1.380686, 11.085196, 12.544014], [-1.393498, 11.068744, 15.640028], [-1.39498, 11.071389, 18.748681], [-1.384297, 11.087274, -0.007044], [0.02638, 4.867855, 10.962748], [0.026189, 4.873464, 14.083451], [0.027765, 4.873456, 17.194053], [0.024188, 4.869665, 20.311278], [2.964142, 7.224205, 14.08333], [2.967267, 7.227797, 17.194053], [2.961648, 7.223085, 20.30731]]}}, "run_times": ["r²SCAN relaxation of a strained layer in the DFT code, 2 runs (20 atoms): 25 to 42 s each on 16 vCPUs (AMD EPYC).", "r²SCAN bands and permittivity of a strained layer in the DFT code, 2 runs (20 atoms): 75 to 117 s each on 16 vCPUs (AMD EPYC).", "r²SCAN, HSE06, dielectric-dependent hybrid and spin–orbit levels of a strained layer in the DFT code, 2 runs (20 atoms): 76 to 92 s each on 16 vCPUs (AMD EPYC).", "r²SCAN relaxation of the superlattice (140 atoms): 294 s on 16 vCPUs (Intel Xeon)."]}